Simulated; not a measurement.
{"fragment": "SiBr2I", "formula": "SiBr2I", "face": "tetragonal MoSi₂(110)", "about": "Part of a network of reactions for the thermal atomic layer deposition of MoSi2 on itself. The slab was cut from the crystal at rev-vdW-DF2's lattice (a = 3.215, c = 7.867 Å), and is 6.8 Å thick, with its lowest 50% of atoms held and Mo and Si outermost. In rev-vdW-DF2 its surface energy is 8% above that of the lowest face that was tried, (112), at chemical potentials midway between those of the film's equilibria with its two neighbouring solids. In rev-vdW-DF2's tests of this slab with Cl, CO and an adatom, a finer k-mesh than the energies' moved an energy of adsorption by up to 0.005 eV (0.2%), a wider cell (where the site was the same) by 0.007 eV (0.3%), and more held layers by 0.04 eV (2.1%), where the percentages are of those energies' mean size. The film is taken to be this form of the crystal, though it may grow in another, or be amorphous.", "method": "Plane-wave PAW DFT. rev-vdW-DF2 made the structures and vibrations, from starts that learned potentials proposed, and r²SCAN+rVV10, optB88-vdW and RPBE are single points on those structures. optB88-vdW is close kin to rev-vdW-DF2, so their agreement shows little, and RPBE has no dispersion, so it binds large fragments too weakly. A star marks what is adsorbed. Each fragment is alone in its cell on a clean face, where a film that grows is crowded and rough. Energies are electronic, with no zero-point energy unless they say so. The slab is Mo28Si56, with its lowest 42 atoms held, in a cell of 1.25 nm² by 25 Å, with a dipole correction. Its k-mesh is 2×2 shifted for structures and 3×3 for energies, which are extrapolated from a Gaussian smearing of 0.2 eV. Each energy had a search for lower electronic states. rev-vdW-DF2's also tested for a magnet, and the other methods have spin only where it found one. Free molecules and solids were relaxed in rev-vdW-DF2 too, in cells and meshes of their own, and each method has one cutoff for them and the slab. Atoms count as bonded within 1.22 times the sum of their covalent radii plus 0.1 Å, and hollows of different stacking aren't told apart. Wavenumbers are with the slab held still, so by the reduced mass the stretch of a bond to one of its atoms is too low, by up to about half where that atom is much the lighter.", "search": "The learned potential PET-MAD relaxed 112 starts, which were made by docking it at random sites. It then tried 64 changes to the lowest. Another learned potential relaxed 144 more starts. DFT relaxed 5 of the proposed structures.", "known_errors": ["Against 9 binding energies of H, O and small molecules on Ru, Rh and Ir, derived from measurements, the mean absolute error was 0.33 eV (29% of the mean size) in rev-vdW-DF2, 0.49 (43%) in r²SCAN+rVV10, 0.33 (29%) in optB88-vdW and 0.29 (25%) in RPBE. In rev-vdW-DF2, all of them were too strong. RPBE's error is mostly that of NH₃ and two alkanes, which it binds too weakly or not at all. In rev-vdW-DF2, 7 differences between them of over 0.2 eV (0.61 on average) were 25% off, and 100% had the right sign. So rev-vdW-DF2 missed our pass mark (0.2 eV and 25%, with differences under 50% off and 85% right in sign). Trends between faces are barely tested. No measured case had a halogen, a precursor or a large ligand, or was on Mo or a compound.", "A random 75 early fragments were searched again, about three times as hard and from another seed. In rev-vdW-DF2 that found a state over 0.1 eV lower (3% of a mean formation energy) in 6 of them, by at most 0.8 eV. The larger ones among them had had about 50 to 65 starts on PET-MAD, where later ones have 112."], "first_starts_that_became_something_else_on_PET-MAD": {"SiBr2* + I*": 9, "2 Br* + I* + Si*": 5, "SiBrI* + Br*": 2, "SiI* + 2 Br*": 2, "others": 2}, "formation_energy_eV": {"reaction": "2 HBr(g) + SiH4(g) + HI(g) → SiBr2I* + 3.5 H2(g)", "rev-vdW-DF2": -4.74, "r²SCAN+rVV10": -4.69, "optB88-vdW": -4.75, "RPBE": -3.2, "range": "1.55 eV, 36% of their mean size (0.06 eV without RPBE)", "signs": "agree"}, "in_rev-vdW-DF2": {"bonded": "Br to 1 Mo; Si to 1 Mo and 1 Si; I to 1 Mo", "bonds_to_the_slab_Å": {"Br1–Mo(s)": [2.72], "Si2–Mo(s)": [2.47], "Si2–Si(s)": [2.79], "I4–Mo(s)": [2.88]}, "own_bonds_Å": {"Br1–Si2": 2.58, "Si2–Br3": 2.27, "Si2–I4": 2.83}, "bader_charge_e": -0.55, "bader_charges_e": {"Br1": -0.5, "Si2": 0.9, "Br3": -0.62, "I4": -0.33}, "work_function_eV": {"clean": 4.45, "with_it": 4.88}, "d_band_centre_of_the_bonded_atoms_when_clean_eV": -0.11, "largest_move_of_a_slab_atom_Å": 0.2, "wavenumbers_cm-1": "36 41 44 63 81 98 106 118 123 171 218 419", "poses_and_their_eV_above_it_on_the_structures_mesh": [["Br to 1 Mo; Si to 1 Mo and 1 Si; I to 1 Mo", 0.0], ["Br to 1 Mo; Si to 1 Mo and 1 Si; I to 1 Mo", 0.03], ["Si to 1 Mo; I to 1 Mo", 0.22], ["Br to 1 Mo (×2); Si to 1 Si; I to 1 Mo", 0.33]], "structure_Å": "Br1 0.00 0.00 2.52; Si2 0.13 -2.56 2.18; Br3 -0.55 -3.11 4.27; I4 2.90 -2.33 2.69; Mo(s) 0.31 0.84 -0.05; Si(s) 1.23 -1.55 -0.18; Mo(s) -0.47 -3.47 -0.04; Mo(s) 3.73 -2.10 -0.06"}, "run_times": ["a search for a fragment's poses with the learned potential PET-MAD (88 atoms): 372 s on 16 vCPUs (AMD EPYC).", "relaxations with a learned potential, and not DFT (88 atoms): 18 s on one shared H100.", "rev-vdW-DF2 relaxation of a slab, 6 runs (84 to 88 atoms): 23 to 216 s each on 16 vCPUs (AMD EPYC, Intel Xeon).", "rev-vdW-DF2 single point on a slab, with a search for lower electronic states, 3 runs (84 to 88 atoms): 23 to 313 s each on 16 vCPUs (AMD EPYC).", "r²SCAN+rVV10 single point on a slab, with a search for lower electronic states, 2 runs (84 to 88 atoms): 89 to 167 s each on 16 vCPUs (AMD EPYC).", "optB88-vdW single point on a slab, with a search for lower electronic states, 2 runs (84 to 88 atoms): 34 to 41 s each on 16 vCPUs (AMD EPYC).", "RPBE single point on a slab, with a search for lower electronic states, 2 runs (84 to 88 atoms): 37 to 71 s each on 16 vCPUs (AMD EPYC, Intel Xeon).", "rev-vdW-DF2 force constants of an adsorbate by finite differences in the DFT code (88 atoms): 490 s on 16 vCPUs (Intel Xeon)."]}